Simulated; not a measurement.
{"formula": "MgGaAlTe4", "space_group": "I-4", "property": "lattice thermal conductivity", "of": {"temperature_K": 300}, "method": {"name": "the phonons' Boltzmann equation with three-phonon, four-phonon and isotope scattering, and wave-like tunnelling between branches, on forces from r²SCAN+rVV10", "program": "The DFT code, phono3py 4.13 and FourPhonon 1.3, with our own scripts for the force constants", "known_error": "In our test of r²SCAN near 300 K on 44 crystals that are bonded in three dimensions, it lay typically 13% above single crystals' measured values and 50% above polycrystals', and one in ten was off by a factor of 2."}, "notes": ["Ga and Al are ordered here on sites with like surroundings, over which a real sample may mix them at random. The conductivity is the ordered model's. Scattering by disorder is left out, so the disordered alloy's may be several times lower, above all where it mixes unlike masses.", "The conductivity is a mean over directions, for the perfect lattice as it is at 0 K, whether or not that survives to this temperature.", "The force constants were fitted to the forces in 206 randomly displaced supercells, with Born charges found by perturbation theory with r²SCAN.", "The strongest bonds set the cubic forces' share, which says little of a loosely held atom.", "The carriers' medians are weighted by the heat that each mode carries, and that of the free path needn't be the product of the other two. These medians follow whichever modes still carry the heat, so more scattering can raise them.", "Branches are counted from the lowest at each wavevector.", "The phonons' mesh has 1,694 wavevectors, and a listed mode's share of the heat is that of all its equivalent wavevectors together. The modes nearest Γ also stand for the longer waves that the mesh misses, so their shares, and those of the lowest frequencies, depend on the mesh.", "Tunnelling between branches is in the conductivity, and is left out of the shares of the heat and of the medians.", "The grains' walls are taken to scatter every phonon. The values by axis within one grain include tunnelling.", "Wavevectors q are in the reciprocal axes of the conventional cell.", "The values leave out spin–orbit coupling.", "The remaining notes are on the crystal's structure and ground state.", "The gap in r²SCAN+rVV10 is typically 20 to 30% too narrow, by our tests.", "With spin–orbit coupling a gap in r²SCAN+rVV10 is usually too narrow, so it needn't be nearer the real one than the gap without."], "structure": {"cell": {"a": 6.183, "c": 11.766}, "sites": [["Mg", "2a", 0, 0, 0], ["Ga", "2c", 0, 0.5, 0.25], ["Al", "2b", 0, 0, 0.5], ["Te", "8g", 0.2291, 0.2472, 0.6358]], "relaxed_in": "r²SCAN+rVV10", "starting_structure": "a calculated one from the Open Quantum Materials Database"}, "values": {"conductivity_W_per_m_K": 4.3, "conductivity_by_axis_W_per_m_K": {"a": 3.8, "b": 3.8, "c": 5.3}, "isotopically_pure_conductivity_W_per_m_K": 4.4, "conductivity_in_100_nm_grains_W_per_m_K": 2.5, "conductivity_by_axis_within_one_100_nm_grain_W_per_m_K": {"a": 2.2, "b": 2.2, "c": 3.0}, "frequency_below_which_heat_is_carried_in_100_nm_grains_cm-1": {"50%": 40, "90%": 83}, "percent_of_heat_by_the_lowest_three_branches_in_100_nm_grains": 66, "lattice_thermal_diffusivity_mm2_per_s": 3.6, "isochoric_heat_capacity_MJ_per_m3_K": 1.21, "heat_carriers": {"median_free_path_nm": 72, "median_speed_km_per_s": 1.7, "median_lifetime_ps": 39, "percent_of_heat_capacity_that_carries_half_the_heat": 1.5}, "frequency_below_which_heat_is_carried_cm-1": {"50%": 32, "90%": 75}, "percent_of_heat_by_frequency_cm-1": {"0 to 10": 6, "10 to 20": 19, "20 to 30": 21, "30 to 40": 22, "40 to 50": 9, "50 to 60": 5, "60 to 70": 5, "70 to 80": 7, "80 to 90": 3, "over 90": 4}, "percent_of_heat_by_branch": {"1": 32, "2": 27, "3": 20, "4": 2, "5": 2, "6": 4, "7 to 21": 13}, "modes_that_carry_the_most_heat": [{"branch": 3, "at": "q = (1/11, 0, 0)", "equivalent_wavevectors": 4, "frequency_cm-1": 15, "speed_km_per_s": 3.0, "lifetime_ps": 140, "percent_of_heat": 2.5}, {"branch": 3, "at": "q = (1/11, 0, 1/7)", "equivalent_wavevectors": 8, "frequency_cm-1": 23, "speed_km_per_s": 3.4, "lifetime_ps": 61, "percent_of_heat": 2.3}, {"branch": 2, "at": "q = (1/11, 0, 1/7)", "equivalent_wavevectors": 8, "frequency_cm-1": 14, "speed_km_per_s": 2.2, "lifetime_ps": 140, "percent_of_heat": 2.2}, {"branch": 1, "at": "q = (1/11, 0, 0)", "equivalent_wavevectors": 4, "frequency_cm-1": 9, "speed_km_per_s": 2.0, "lifetime_ps": 280, "percent_of_heat": 2.2}, {"branch": 1, "at": "q = (1/11, 0, 1/7)", "equivalent_wavevectors": 8, "frequency_cm-1": 9, "speed_km_per_s": 1.5, "lifetime_ps": 270, "percent_of_heat": 2.0}, {"branch": 2, "at": "q = (1/11, 0, 0)", "equivalent_wavevectors": 4, "frequency_cm-1": 11, "speed_km_per_s": 2.3, "lifetime_ps": 190, "percent_of_heat": 2.0}, {"branch": 1, "at": "q = (1/11, 1/11, 1/7)", "equivalent_wavevectors": 8, "frequency_cm-1": 13, "speed_km_per_s": 2.0, "lifetime_ps": 160, "percent_of_heat": 1.9}, {"branch": 3, "at": "q = (0, 0, 1/7)", "equivalent_wavevectors": 2, "frequency_cm-1": 13, "speed_km_per_s": 3.2, "lifetime_ps": 200, "percent_of_heat": 1.5}], "heat_capacity_weighted_anharmonic_linewidth_percent_of_frequency": 0.84, "cubic_forces_at_classical_thermal_displacements_percent_of_harmonic": 19, "four_phonon_percent_of_heat_carrying_phonons_scattering": 8, "tunnelling_percent_of_conductivity": 1}, "ground_state": {"method": "r²SCAN+rVV10", "program": "dft", "energy_above_hull_meV_per_atom": 2, "magnetic_order": "none"}, "notes_on_the_results": {"notes": ["The conductivity would be 10% higher without four-phonon scattering, and 1% lower in the relaxation-time approximation.", "Our own correction for the longest sound waves, which phono3py's mesh samples poorly, gives 9% of the conductivity.", "By the fitted force constants, the lowest optical mode at Γ is 60 cm⁻¹, with 86% of its kinetic energy on Te; and the lowest mode of the waves that double the cell, at q = (1/2, 1/2, 0), is 36 cm⁻¹, with 76% of its kinetic energy on Te and 16% on Ga. Under 40 cm⁻¹ the fit can be off by tens of cm⁻¹, and can hide a weak instability. A mode can be low because its atoms are heavy, so these shares needn't show which atom is held most loosely.", "A separate calculation of its harmonic spectrum, by frozen waves, found no imaginary mode at its own wavevectors."]}, "run_times": {"this_property": ["Drawing of randomly displaced supercells: 2 s on 4 vCPUs (AMD EPYC).", "r²SCAN+rVV10 single point, 156 runs: from 6 s (28 atoms, 2×2×2 k-mesh) to 16 s (35 atoms, 9 k-points) on 16 vCPUs, summing to 25 min.", "r²SCAN+rVV10 single point, 54 runs (21 atoms): from 14 s (9 k-points) to 21 s (12 k-points) on 4 vCPUs (AMD EPYC), summing to 15 min.", "r²SCAN DFPT permittivity and Born charges with their ground state (7 atoms, 75 k-points, 7×7×7 k-mesh for the density and further k-points of its own for the field's response): 69 s on 16 vCPUs (Intel Xeon).", "phono3py and FourPhonon, phonon Boltzmann transport with three-phonon scattering and randomly sampled four-phonon processes, after a fit of force constants to given forces (7 atoms, 1,694 three-phonon q-points): 5.2 min on 16 vCPUs (AMD EPYC).", "Together these used 9.5 vCPU-hours."]}}